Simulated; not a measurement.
{"material": "amorphous Al₀.₆Ta₀.₄O₁.₉ on monolayer MoS₂", "family": "amorphous insulators on monolayer channels", "design": {"channel": "MoS2", "host": "Al", "guest": "Ta", "share": 0.4, "nitrogen": 0}, "what": "one periodic stack of amorphous Al₀.₆Ta₀.₄O₁.₉ and monolayer MoS₂, with two interfaces", "formula": "Al24Mo12Ta16H8O80S24", "method": "A stack is periodic, with one perfect trigonal prismatic sheet of 12 formula units between the two faces of a film of the insulator. The film was melted and quenched alone by the learned potential PET-MAD, with every mass set to 25 u, and four hydrogens on each face, which extra anions balance (two H₂O in an oxide). Restraints kept it within 21 Å, the anions apart, and each hydrogen on an anion near its face. That potential, with D3's dispersion, laid the sheet on the film and set the stack's height. Then r²SCAN+rVV10 relaxed its atoms for up to about eight steps at Γ, and r²SCAN at one other k-point lined up the sheet and the film's middle by the potentials at their atoms. The insulator's edges are medians over 6 cells of the glass alone, which PET-MAD quenched and r²SCAN relaxed. They are from PBE0 with 1/ε∞ of exact exchange, in one snapshot of PET-MAD's zero-point and 300 K vibrations. The sheet is cut from the 2H crystal, as r²SCAN+rVV10 relaxes that. Its edges are the free sheet's in HSE06, each moved as spin–orbit coupling moves r²SCAN's. The code is our DFT code, but for the crystal, the spin–orbit shifts and the glass's ε∞, which are VASP's.", "check_against_measurements": {"summary": "This method failed its check, against 20 barriers for holes by photoemission on MoS₂ and WS₂ of one or more layers. A change of insulator was 1.31 eV off (root mean square), where 0.5 was allowed and predicting no change gives 1.28. The values were 1.0 eV off, and the worst, one each of TiO₂ and ZnO, 2.5 eV. Three changes of channel on silica were 0.95 eV off, against 0.57. Six conduction edges by internal photoemission were from 0.4 eV too low to 1.4 eV too high. These figures are from before hydrogen was tethered to the anions in the melt. The channel's gap, which the barrier for electrons subtracts, is unchecked, as are the density, the permittivity and the bonds.", "properties": {}}, "caveats": ["The barriers rest on the dipoles of the film's faces, which the potential and the assumed amount of hydrogen set, and the standard errors leave that out. The potential feels no long-range field, and nothing keeps a film unpolarised. So a stack's barriers are for the film's middle, between faces whose own can differ by 2 eV. An insulator that is grown on a sheet may meet it quite differently, and its screening of the sheet's gap isn't included.", "A stack has a gap if r²SCAN gives it over 0.3 eV at its one k-point. The others are averaged in, and the mean is unsound if they are the majority.", "By our own rule, a cell is partly crystallised if its cations' strongest Bragg peak is over half a perfect crystal's. Glassy ones have 0.15 to 0.4 of it, and some lie between.", "The hybrid's gaps of these glasses can miss those of real films by about 2 eV either way. Silica's is 9.9 eV against a measured 8.9 (Afanas'ev and Stesmans, 2000).", "The quick quench leaves defects in some films, such as molecules of water, or silicon with under four anions."], "against_photoemission": "This very pair wasn't compared. In the check's Al₂O₃ on monolayer MoS₂, the insulator's conduction edge over the channel's valence edge is 0.31 eV above one group's measured value, and the barrier for holes is 0.61 eV below one group's measured value. In the check's Al₂O₃ on multilayer MoS₂, the barrier for holes is within 0.1 eV of the median of 2 series of measurements (whose values span 0.0 eV). In the check's Al₀.₇₁Hf₀.₂₉O₁.₆₅ on multilayer MoS₂, the barrier for holes is 0.25 eV below one group's measured value. This design may miss by another amount.", "this_stack": {"electron_barrier_ev": 1.224, "hole_barrier_ev": 3.175, "r2scan_gap_at_one_k_point_ev": 2.118}, "mean_of_all_stacks": {"electron_barrier_ev": 1.763, "hole_barrier_ev": 2.636, "percent_with_a_gap": 100.0}, "partly_crystallised": false, "strongest_bragg_peak_of_the_cations": 0.24, "closest_pair_across_without_hydrogen": {"atoms": "S–O", "angstrom": 2.98}, "hydrogens_on_no_anion": 0, "quench_ps": 13.8, "structure_from_learned_potential": {"lattice_angstrom": [[11.0, 0.0, 0.0], [-5.5, 9.526, 0.0], [0.0, 0.0, 25.287]], "sites_fractional": [["Mo", 0.1745, 0.6651, 0.0572], ["S", 0.8416, 0.3326, 0.995], ["S", 0.8404, 0.3306, 0.1174], ["Mo", 0.3402, 0.9985, 0.0563], ["S", 0.0098, 0.6673, 0.9964], ["S", 0.0072, 0.666, 0.1185], ["Mo", 0.1749, 0.165, 0.056], ["S", 0.8407, 0.8304, 0.995], ["S", 0.8405, 0.8332, 0.1182], ["Mo", 0.3408, 0.4976, 0.0568], ["S", 0.0083, 0.1655, 0.9943], ["S", 0.0076, 0.1646, 0.1171], ["Mo", 0.5066, 0.831, 0.0559], ["S", 0.1749, 0.4992, 0.9951], ["S", 0.1736, 0.4973, 0.1182], ["Mo", 0.5079, 0.332, 0.0567], ["S", 0.1737, 0.9975, 0.9949], ["S", 0.1742, 0.9992, 0.118], ["Mo", 0.6748, 0.6652, 0.0569], ["S", 0.3425, 0.3323, 0.9951], ["S", 0.3408, 0.3312, 0.1181], ["Mo", 0.8404, 0.9976, 0.0558], ["S", 0.5074, 0.663, 0.9957], ["S", 0.5078, 0.6659, 0.1181], ["Mo", 0.673, 0.1643, 0.0557], ["S", 0.3394, 0.8312, 0.9949], ["S", 0.3419, 0.8334, 0.1179], ["Mo", 0.8411, 0.4993, 0.0568], ["S", 0.5062, 0.1654, 0.9948], ["S", 0.5075, 0.1648, 0.1176], ["Mo", 0.0073, 0.8324, 0.0569], ["S", 0.6743, 0.499, 0.9953], ["S", 0.6742, 0.4989, 0.1183], ["Mo", 0.0083, 0.3316, 0.0561], ["S", 0.6734, 0.9975, 0.994], ["S", 0.6727, 0.9979, 0.1166], ["Al", 0.0206, 0.5526, 0.8468], ["O", 0.2142, 0.836, 0.7519], ["Ta", 0.9452, 0.6902, 0.6253], ["Ta", 0.2817, 0.3563, 0.8173], ["O", 0.421, 0.3082, 0.8039], ["O", 0.8927, 0.5567, 0.8867], ["O", 0.9519, 0.625, 0.4609], ["O", 0.2158, 0.0888, 0.7376], ["O", 0.91, 0.6888, 0.7014], ["Ta", 0.7751, 0.8849, 0.5687], ["Al", 0.7597, 0.3081, 0.4394], ["O", 0.6499, 0.136, 0.415], ["O", 0.679, 0.2553, 0.6592], ["O", 0.9814, 0.3785, 0.8334], ["O", 0.578, 0.5366, 0.6236], ["Al", 0.8344, 0.6682, 0.7725], ["O", 0.6979, 0.4278, 0.4115], ["Al", 0.5049, 0.22, 0.6386], ["O", 0.3874, 0.6494, 0.5438], ["O", 0.1767, 0.4419, 0.4598], ["O", 0.3226, 0.1812, 0.4631], ["Al", 0.786, 0.9652, 0.2704], ["Ta", 0.0811, 0.669, 0.7247], ["Ta", 0.527, 0.5123, 0.6934], ["Al", 0.6406, 0.1574, 0.72], ["O", 0.7328, 0.6327, 0.8385], ["O", 0.9466, 0.5658, 0.3142], ["Ta", 0.4764, 0.0999, 0.4736], ["O", 0.891, 0.0824, 0.7944], ["O", 0.7991, 0.5015, 0.6009], ["O", 0.0459, 0.255, 0.3755], ["O", 0.8, 0.8249, 0.5047], ["Al", 0.632, 0.5264, 0.4452], ["O", 0.6674, 0.794, 0.7795], ["O", 0.6664, 0.5646, 0.7417], ["Al", 0.6944, 0.0174, 0.3832], ["O", 0.1691, 0.6154, 0.2441], ["O", 0.8208, 0.0605, 0.2123], ["O", 0.6737, 0.019, 0.7139], ["O", 0.3935, 0.7031, 0.4494], ["O", 0.8343, 0.9764, 0.4083], ["O", 0.9707, 0.0072, 0.6962], ["O", 0.4629, 0.0891, 0.737], ["Al", 0.1262, 0.6991, 0.2914], ["O", 0.9002, 0.2774, 0.4742], ["O", 0.957, 0.5999, 0.7861], ["O", 0.0979, 0.1835, 0.5203], ["O", 0.2258, 0.7771, 0.4742], ["O", 0.0693, 0.7839, 0.562], ["Al", 0.3929, 0.2008, 0.7496], ["O", 0.4377, 0.8237, 0.7915], ["O", 0.4158, 0.5669, 0.8175], ["Al", 0.3621, 0.7828, 0.5135], ["O", 0.7651, 0.6789, 0.4136], ["O", 0.4016, 0.8322, 0.6818], ["O", 0.9911, 0.7769, 0.3662], ["Al", 0.3629, 0.693, 0.8406], ["O", 0.6536, 0.7939, 0.2684], ["Ta", 0.0288, 0.0281, 0.7665], ["O", 0.7922, 0.0729, 0.3252], ["O", 0.1795, 0.0641, 0.5967], ["O", 0.6423, 0.5378, 0.5121], ["O", 0.3821, 0.0434, 0.6404], ["Ta", 0.5566, 0.839, 0.7376], ["Al", 0.3214, 0.9408, 0.6995], ["O", 0.1514, 0.2687, 0.6471], ["O", 0.5312, 0.7526, 0.8799], ["Ta", 0.2773, 0.1981, 0.537], ["O", 0.123, 0.0561, 0.3647], ["O", 0.3472, 0.3917, 0.5352], ["Ta", 0.3466, 0.8139, 0.4026], ["O", 0.8435, 0.7833, 0.6109], ["Ta", 0.4086, 0.7254, 0.6219], ["O", 0.0046, 0.552, 0.6546], ["Al", 0.0642, 0.0882, 0.6398], ["O", 0.9255, 0.0568, 0.5967], ["O", 0.149, 0.1321, 0.8315], ["O", 0.2181, 0.7083, 0.3531], ["O", 0.5186, 0.8857, 0.3711], ["O", 0.3293, 0.8191, 0.5809], ["O", 0.2643, 0.5461, 0.6393], ["O", 0.9187, 0.311, 0.5875], ["O", 0.4722, 0.309, 0.6913], ["O", 0.1204, 0.2971, 0.7643], ["O", 0.34, 0.994, 0.4106], ["O", 0.0553, 0.9142, 0.4601], ["Al", 0.6284, 0.4641, 0.5712], ["O", 0.7433, 0.2541, 0.772], ["Al", 0.8628, 0.377, 0.6398], ["Al", 0.2013, 0.0397, 0.4206], ["O", 0.3435, 0.4424, 0.7234], ["O", 0.245, 0.3627, 0.884], ["Ta", 0.915, 0.2585, 0.7773], ["O", 0.1481, 0.8231, 0.6556], ["O", 0.9503, 0.8475, 0.7877], ["O", 0.5206, 0.6919, 0.6861], ["O", 0.634, 0.2626, 0.4946], ["O", 0.496, 0.949, 0.4905], ["O", 0.4624, 0.4944, 0.4315], ["O", 0.1984, 0.6457, 0.8594], ["O", 0.9389, 0.9698, 0.2974], ["Ta", 0.3579, 0.5226, 0.4816], ["Al", 0.0545, 0.9129, 0.3173], ["Al", 0.9613, 0.0852, 0.3542], ["O", 0.7618, 0.0364, 0.5289], ["O", 0.1653, 0.5609, 0.7371], ["Ta", 0.1662, 0.4065, 0.6931], ["Ta", 0.8889, 0.5926, 0.3916], ["O", 0.3363, 0.0401, 0.5328], ["O", 0.484, 0.2865, 0.579], ["Al", 0.8666, 0.8521, 0.4398], ["Al", 0.0266, 0.3566, 0.4196], ["Al", 0.6002, 0.6759, 0.8323], ["O", 0.9504, 0.3174, 0.6997], ["Ta", 0.9315, 0.1981, 0.5366], ["O", 0.9162, 0.4217, 0.3986], ["O", 0.6, 0.826, 0.5986], ["Al", 0.246, 0.9295, 0.5935], ["O", 0.1424, 0.859, 0.2774], ["Al", 0.0724, 0.7774, 0.4922], ["H", 0.5567, 0.7628, 0.2622], ["H", 0.8665, 0.1603, 0.2163], ["H", 0.9278, 0.4717, 0.3072], ["H", 0.1963, 0.658, 0.2099], ["H", 0.8743, 0.5175, 0.9216], ["H", 0.5826, 0.8377, 0.9], ["H", 0.1077, 0.1268, 0.8657], ["H", 0.7768, 0.599, 0.8652]]}, "structure_after_r2scan": {"lattice_angstrom": [[11.0, 0.0, 0.0], [-5.5, 9.526, 0.0], [0.0, 0.0, 25.287]], "sites_fractional": [["Mo", 0.2105, 0.6383, 0.0584], ["S", 0.8767, 0.3053, 0.9956], ["S", 0.8762, 0.3054, 0.1188], ["Mo", 0.3765, 0.9721, 0.0577], ["S", 0.0459, 0.6387, 0.9966], ["S", 0.0429, 0.6389, 0.1196], ["Mo", 0.21, 0.1387, 0.0573], ["S", 0.8767, 0.8047, 0.9956], ["S", 0.8771, 0.8063, 0.1194], ["Mo", 0.3765, 0.4713, 0.0578], ["S", 0.0437, 0.1392, 0.9954], ["S", 0.043, 0.1384, 0.1191], ["Mo", 0.5435, 0.8048, 0.0574], ["S", 0.2105, 0.4729, 0.9963], ["S", 0.2096, 0.4706, 0.1198], ["Mo", 0.543, 0.3049, 0.0579], ["S", 0.21, 0.9719, 0.9956], ["S", 0.2097, 0.9723, 0.1193], ["Mo", 0.7104, 0.6389, 0.0579], ["S", 0.3772, 0.3054, 0.9959], ["S", 0.376, 0.3045, 0.1196], ["Mo", 0.8767, 0.972, 0.0572], ["S", 0.5433, 0.6371, 0.9961], ["S", 0.5435, 0.6387, 0.1195], ["Mo", 0.7097, 0.1384, 0.0573], ["S", 0.3762, 0.8048, 0.9962], ["S", 0.3778, 0.806, 0.1196], ["Mo", 0.8768, 0.4719, 0.0575], ["S", 0.5424, 0.1385, 0.9958], ["S", 0.5437, 0.1382, 0.1195], ["Mo", 0.0436, 0.8057, 0.0575], ["S", 0.7091, 0.4716, 0.9962], ["S", 0.7103, 0.472, 0.1195], ["Mo", 0.0433, 0.3053, 0.0575], ["S", 0.7095, 0.9713, 0.9952], ["S", 0.7099, 0.9719, 0.1188], ["Al", 0.0117, 0.5672, 0.8457], ["O", 0.2067, 0.8403, 0.7505], ["Ta", 0.9245, 0.687, 0.6199], ["Ta", 0.2809, 0.3595, 0.82], ["O", 0.4174, 0.3117, 0.8027], ["O", 0.894, 0.5856, 0.8863], ["O", 0.9314, 0.6443, 0.4616], ["O", 0.2041, 0.0998, 0.7396], ["O", 0.902, 0.7009, 0.6983], ["Ta", 0.7706, 0.888, 0.5627], ["Al", 0.7455, 0.3124, 0.4411], ["O", 0.6367, 0.1398, 0.4167], ["O", 0.6727, 0.2581, 0.6584], ["O", 0.9676, 0.3896, 0.8358], ["O", 0.5495, 0.5398, 0.6193], ["Al", 0.8233, 0.6741, 0.7701], ["O", 0.6765, 0.4279, 0.4137], ["Al", 0.4987, 0.2237, 0.6358], ["O", 0.3746, 0.6461, 0.5452], ["O", 0.159, 0.449, 0.4676], ["O", 0.3243, 0.1887, 0.4643], ["Al", 0.7985, 0.015, 0.2674], ["Ta", 0.0682, 0.6785, 0.7211], ["Ta", 0.5171, 0.5144, 0.6907], ["Al", 0.6314, 0.1622, 0.7206], ["O", 0.7195, 0.6331, 0.8357], ["O", 0.9304, 0.5878, 0.319], ["Ta", 0.4669, 0.1008, 0.4745], ["O", 0.8837, 0.0922, 0.7969], ["O", 0.7748, 0.533, 0.5858], ["O", 0.0408, 0.2761, 0.3782], ["O", 0.8028, 0.826, 0.5001], ["Al", 0.5895, 0.517, 0.4389], ["O", 0.6611, 0.7973, 0.7783], ["O", 0.6593, 0.5658, 0.7376], ["Al", 0.6866, 0.0248, 0.3835], ["O", 0.1376, 0.6104, 0.2494], ["O", 0.8547, 0.1339, 0.2156], ["O", 0.6688, 0.0268, 0.7145], ["O", 0.385, 0.7008, 0.4508], ["O", 0.8271, 0.9834, 0.4068], ["O", 0.9559, 0.0147, 0.698], ["O", 0.4529, 0.0922, 0.7361], ["Al", 0.1137, 0.7091, 0.2955], ["O", 0.8845, 0.2838, 0.4741], ["O", 0.9461, 0.6082, 0.7838], ["O", 0.0806, 0.1724, 0.5161], ["O", 0.2138, 0.7729, 0.4745], ["O", 0.0621, 0.7861, 0.5618], ["Al", 0.3835, 0.2051, 0.7475], ["O", 0.4326, 0.8308, 0.7905], ["O", 0.4055, 0.573, 0.8148], ["Al", 0.3507, 0.7786, 0.514], ["O", 0.7262, 0.671, 0.4114], ["O", 0.4014, 0.8378, 0.6806], ["O", 0.9498, 0.7984, 0.3734], ["Al", 0.3549, 0.6995, 0.8396], ["O", 0.6631, 0.8513, 0.2527], ["Ta", 0.0176, 0.0335, 0.7676], ["O", 0.7884, 0.0981, 0.3274], ["O", 0.1633, 0.0616, 0.5978], ["O", 0.5749, 0.5374, 0.5061], ["O", 0.3739, 0.0469, 0.6394], ["Ta", 0.5511, 0.8453, 0.737], ["Al", 0.3179, 0.9397, 0.6978], ["O", 0.138, 0.2678, 0.6483], ["O", 0.5202, 0.7544, 0.8792], ["Ta", 0.2589, 0.1908, 0.5376], ["O", 0.1172, 0.0723, 0.3676], ["O", 0.3135, 0.3808, 0.5389], ["Ta", 0.34, 0.8154, 0.4046], ["O", 0.8462, 0.8053, 0.6108], ["Ta", 0.4061, 0.7256, 0.6206], ["O", 0.9663, 0.5417, 0.6522], ["Al", 0.0445, 0.0869, 0.6395], ["O", 0.9122, 0.063, 0.5946], ["O", 0.1377, 0.141, 0.8332], ["O", 0.2047, 0.7144, 0.3563], ["O", 0.5117, 0.8894, 0.3726], ["O", 0.3233, 0.8198, 0.5813], ["O", 0.2598, 0.5473, 0.6404], ["O", 0.9096, 0.3094, 0.5872], ["O", 0.4646, 0.3111, 0.6887], ["O", 0.1163, 0.3161, 0.7683], ["O", 0.333, 0.9966, 0.4117], ["O", 0.0601, 0.9286, 0.4612], ["Al", 0.5963, 0.472, 0.5647], ["O", 0.7374, 0.2634, 0.771], ["Al", 0.8622, 0.3568, 0.6462], ["Al", 0.2002, 0.0516, 0.4211], ["O", 0.3379, 0.4418, 0.7238], ["O", 0.2672, 0.3736, 0.8878], ["Ta", 0.9088, 0.2685, 0.7801], ["O", 0.1439, 0.8182, 0.6549], ["O", 0.9411, 0.8526, 0.7879], ["O", 0.5147, 0.6958, 0.6861], ["O", 0.6216, 0.2667, 0.4964], ["O", 0.4832, 0.9469, 0.4912], ["O", 0.417, 0.4727, 0.4245], ["O", 0.19, 0.6541, 0.8564], ["O", 0.9383, 0.9997, 0.2976], ["Ta", 0.3453, 0.5164, 0.4835], ["Al", 0.0384, 0.9285, 0.3212], ["Al", 0.9565, 0.1069, 0.3565], ["O", 0.7566, 0.0382, 0.5232], ["O", 0.1469, 0.5633, 0.7309], ["Ta", 0.1628, 0.4093, 0.6945], ["Ta", 0.8606, 0.5987, 0.3941], ["O", 0.3209, 0.036, 0.5331], ["O", 0.4696, 0.2891, 0.5769], ["Al", 0.8631, 0.8516, 0.4317], ["Al", 0.0172, 0.3745, 0.4227], ["Al", 0.5898, 0.6803, 0.8315], ["O", 0.9426, 0.3131, 0.7007], ["Ta", 0.9243, 0.2013, 0.534], ["O", 0.9022, 0.4373, 0.4019], ["O", 0.5954, 0.8241, 0.5946], ["Al", 0.2359, 0.9267, 0.5941], ["O", 0.127, 0.868, 0.2857], ["Al", 0.0684, 0.7889, 0.4921], ["H", 0.5773, 0.8326, 0.2362], ["H", 0.9113, 0.2321, 0.2236], ["H", 0.9096, 0.4931, 0.311], ["H", 0.1646, 0.6407, 0.2138], ["H", 0.8885, 0.5687, 0.9237], ["H", 0.5673, 0.8287, 0.9048], ["H", 0.1, 0.1278, 0.8686], ["H", 0.7714, 0.6116, 0.8634]]}, "definitions": "The barrier for holes is the channel's valence edge less the insulator's, and that for electrons is the insulator's conduction edge less the channel's. By our own rule, the glass's valence edge passes over one filled level for every 20 anions, which in oxides usually puts it 0.2 to 0.7 eV under the highest, and with nitrogen can put it further. Its conduction edge passes over up to as many empty levels that are spread over fewer than ten atoms.", "run_times": ["r²SCAN and HSE06 on the channel in our DFT code, 2 runs (3 to 12 atoms): 8 to 30 s each on 16 vCPUs (AMD EPYC, Intel Xeon).", "melt, quench and vibrations of the glass with PET-MAD, 6 runs (110 atoms): 2,132 to 2,252 s each on 4 vCPUs (AMD EPYC).", "r²SCAN relaxation of the glass in our DFT code, 6 runs (110 atoms): 205 to 323 s each on 16 vCPUs (AMD EPYC, Intel Xeon).", "levels of the glass in our DFT code, once with HSE06 and twice with dielectric-dependent PBE0, 6 runs (110 atoms): 183 to 778 s each on 16 vCPUs (AMD EPYC, Intel Xeon).", "melt and quench of the film with PET-MAD, 16 runs (128 atoms): 789 to 2,928 s each on 4 vCPUs (AMD EPYC, Intel Xeon).", "relaxation of the sheet on the film with PET-MAD and D3, 16 runs (164 atoms): 311 to 569 s each on 4 vCPUs (AMD EPYC).", "r²SCAN+rVV10 relaxation of the stack in our DFT code, 16 runs (164 atoms): 71 to 203 s each on 16 vCPUs (AMD EPYC, Intel Xeon)."]}